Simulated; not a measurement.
{"formula": "CaSn2O2(PO4)2", "space_group": "Fddd", "property": "effective masses", "method": {"name": "r²SCAN without spin–orbit coupling or phonons, as the bare bands' conductivity masses, averaged over each edge's carriers at 300 K", "program": "The DFT code and BoltzTraP2 26.3.1", "known_error": "We have no test on bands as narrow as its holes', whose masses depend strongly on the functional, and whose real carriers often hop as small polarons, while in our tests the electrons' masses of 12 semiconductors were 8% off HSE06's."}, "notes": ["A carrier's mass is the harmonic mean over directions.", "The distance to the next band is the least at one k-point, among the states within 0.1 eV of the edge.", "Coordinates of k are in the reciprocal axes of the conventional cell.", "The remaining notes are on the crystal's structure and ground state.", "The gap in r²SCAN is typically 20 to 30% too narrow, by our tests."], "values": {"electron_mass_mₑ": 0.45, "electron_masses_by_direction_mₑ": {"along b": 0.43, "along a": 0.45, "along c": 0.49}, "electron_density_of_states_mass_mₑ": 0.45, "effective_density_of_conduction_states_at_300_K_per_cm3": 7.5e+18, "conduction_bottom_at": "Γ", "distance_to_the_next_conduction_band_eV": 1.53, "hole_mass_mₑ": 5.6, "hole_masses_by_direction_mₑ": {"along c": 3.9, "along a": 5.4, "along b": 11}, "hole_density_of_states_mass_mₑ": 7.6, "effective_density_of_valence_states_at_300_K_per_cm3": 5.2e+20, "valence_top_at": "near k = (0.39, 0, 0)", "distance_to_the_next_valence_band_eV": 0.06}, "structure": {"origin_choice": 2, "cell": {"a": 7.512, "b": 11.807, "c": 16.413}, "sites": [["Ca", "8a", 0.125, 0.125, 0.125], ["Sn", "16d", 0.5, 0.5, 0.5], ["P", "16g", 0.125, 0.125, 0.3301], ["O", "16g", 0.125, 0.125, 0.5467], ["O", "32h", 0.0368, 0.3651, 0.5232], ["O", "32h", 0.1032, 0.0201, 0.8643]], "relaxed_in": "r²SCAN", "starting_structure": "a calculated one from the Materials Project"}, "ground_state": {"method": "r²SCAN", "program": "dft", "energy_above_hull_meV_per_atom": 64, "magnetic_order": "none"}, "notes_on_the_results": {"notes": ["The remaining notes are on the crystal's structure and ground state.", "The crystal's relaxation began in space group Fdd2 with 30 atoms in the primitive cell, and ended within 0.03 Å of the higher symmetry of space group Fddd."]}, "run_times": {"this_property": ["r²SCAN single point with band energies, 5 runs (30 atoms, 32 k-points): from 22 s (bands at 40 k-points) to 1.9 min (bands at 320 k-points) on 16 vCPUs (AMD EPYC), summing to 5.0 min.", "r²SCAN single point with band energies (30 atoms, 32 k-points, bands at 1 k-point): 22 s on 4 vCPUs (AMD EPYC).", "BoltzTraP2, band interpolation and Boltzmann transport (30 atoms, 6 bands, 304 irreducible k-points): 4 s on 4 vCPUs (Intel Xeon).", "Together these used 81 vCPU-minutes."]}}